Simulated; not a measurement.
{"formula": "Sc8MgIr2", "space_group": "C2/m", "property": "orbital make-up of the electronic states", "method": {"name": "r²SCAN, with Löwdin's projections of the states", "program": "our DFT code", "known_error": "In our tests on 61 crystals, our DFT code and VASP agreed within 0.05 eV on a centre and 1 point on a share nine times in ten, but another choice of orbitals often changes a share by 10 to 60% of itself, and typically moves a centre by 0.1 eV, or by 0.3 for an early metal's d and 0.7 for a metal's p."}, "notes": ["Our DFT code projects the states on free atoms' orbitals, made orthogonal by Löwdin's method, and our own script averages over energy, so counts and shares are approximate.", "A shell's centre is the mean energy of the middle 80% of its filled states, over all its element's atoms, and its marks are the means around their 10% and 90% points. Its count includes its share of the bonds, so a formally empty shell has one too.", "Energies are from the Fermi level, and states are counted down to −12 eV, or −17 for Sc 3d. A shell may have gaps between its marks, so its centre is a mean and needn't be a level. Weight in a distant band can pull a mark far out, and the centre too.", "Densities of states are of both spins, and are converged to about 5%, except beside narrow peaks and in dips. Those at the Fermi level are averaged over about 0.1 eV, so beside a steep edge they take in its tail.", "The rest of the states lies in shells that aren't named, such as most elements' outer s, or in no orbital, as between the atoms. Most metals' empty p shells aren't projected on, so their neighbours' counts and shares take in part of that weight.", "The d shell of Sc is wide enough to take in part of the neighbours' states, so its weight in the filled states and at the Fermi level can be too high.", "These states are calculated without spin–orbit coupling, which would split Ir 5d."], "caution": "The crystal's structure or ground state is in some doubt; see the notes after the results.", "values": {"filled_shells": {"Sc 3d": {"electrons_per_atom": 1.9, "centre_eV": -1.44, "lower_mark_eV": -3.3, "upper_mark_eV": -0.2}, "Ir 5d": {"electrons_per_atom": 8.1, "centre_eV": -2.93, "lower_mark_eV": -3.4, "upper_mark_eV": -2.1}}, "states_at_the_fermi_level_per_eV_per_atom": 0.85, "mean_states_per_eV_per_atom_in_ranges_from_the_fermi_level": {"−1.5 to 0 eV": 0.78, "−0.3 to 0 eV": 1.04, "0 to 0.3 eV": 0.89, "0 to 1.5 eV": 1.18}, "shares_at_the_fermi_level_percent": {"Sc 3d": 71, "Ir 5d": 5, "the rest": 24}, "states_at_the_fermi_level_per_eV_per_atom_of_its_element": {"Sc 3d": 0.83, "Ir 5d": 0.22}}, "structure": {"cell": {"a": 16.592, "b": 4.579, "c": 6.811, "beta": 109.77}, "sites": [["Sc", "4i", 0.0992, 0, 0.4846], ["Sc", "4i", 0.1775, 0, 0.9547], ["Sc", "4i", 0.3019, 0, 0.6903], ["Sc", "4i", 0.4617, 0, 0.2448], ["Mg", "2a", 0, 0, 0], ["Ir", "4i", 0.3111, 0, 0.3061]], "relaxed_in": "r²SCAN", "starting_structure": "a calculated one from the Alexandria database"}, "ground_state": {"method": "r²SCAN", "program": "our DFT code", "energy_above_hull_meV_per_atom": 76, "magnetic_order": "antiferromagnetic"}, "notes_on_the_results": {"notes": ["Within 1.5 eV of the Fermi level the density of states, per eV and atom and averaged over about 0.1 eV, is highest (1.76) at +1.25 eV. Within 1.5 eV of the Fermi level it is lowest (0.40) at −1.25 eV.", "The remaining notes are on the crystal's structure and ground state.", "DFT often gives a metal weak moments that the real one lacks, so this one's may not be real."]}, "run_times": {"this_property": ["Our DFT code, r²SCAN single point with density of states (22 atoms, 8×8×8 k-mesh, 15×15×15 k-mesh for the density of states, spin-polarised): 11 min on 16 vCPUs (AMD EPYC)."]}}